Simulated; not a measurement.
{"formula": "MnPd14Au", "space_group": "P4/mmm", "property": "Mössbauer parameters", "of": {"nucleus": "197Au"}, "method": {"name": "r²SCAN", "program": "dft", "known_error": "Those of linear gold(I) were 11 to 38% too small, and those of square-planar gold(III) up to 1.9 mm/s off, most of all where the measured one is near zero. These runs use the DFT code's usual PAW data, as the ground state did."}, "notes": ["The hyperfine field rests on the calculated magnetic order, leaves out its orbital and dipolar parts, which can be as large, and isn't given as a value. It has hardly been tested at this nucleus, and may be several times off.", "Spin–orbit coupling is left out, which can move the gradients at and beside Au. In our tests it moved some heavy elements' by next to nothing, and Bi's in Bi₂Se₃ by over half.", "The gradients are those of the magnetic state, whose order, uneven filling of the orbitals or slight distortion can give a site a gradient or an asymmetry that the structure's symmetry forbids.", "The remaining notes are on the crystal's structure and ground state.", "r²SCAN can give a metal moments that are too large, or that the real one lacks, and can choose the wrong order."], "structure": {"cell": {"a": 5.541, "c": 7.868}, "sites": [["Mn", "1a", 0, 0, 0], ["Pd", "1b", 0, 0, 0.5], ["Pd", "1d", 0.5, 0.5, 0.5], ["Pd", "2e", 0, 0.5, 0.5], ["Pd", "2f", 0, 0.5, 0], ["Pd", "8r", 0.2475, 0.2475, 0.2497], ["Au", "1c", 0.5, 0.5, 0]], "relaxed_in": "r²SCAN", "starting_structure": "a calculated one from the Alexandria database"}, "values": {"sites": {"Au": {"isomer_shift_mm_per_s": null, "quadrupole_splitting_mm_per_s": 0.21, "Vzz_1e21_V_per_m2": 1.98, "asymmetry": 0, "Vzz_axis": "along c", "contact_hyperfine_field_T": null}}}, "ground_state": {"method": "r²SCAN", "program": "dft", "energy_above_hull_meV_per_atom": 4, "magnetic_order": "ferromagnetic"}, "notes_on_the_results": {"notes": ["The parameters are for atoms at rest. Velocities are for the γ ray of 77.3 keV. The splitting has the sign of eQVzz, for the ground level's tabulated quadrupole moment Q of +547 mb (Stone, IAEA, INDC(NDS)-0833, 2021).", "At Au the isomer shift comes out as +1.31 mm/s.", "At Au the calculation gives a contact hyperfine field of −13.8 T, counted as positive along the crystal's net spin moment.", "By Löwdin's projections in the DFT code, Au's d orbitals hold 9.70 electrons, and dxy + dx²−y² − (dxz + dyz)/2 − dz² is 0.00, with z along the axis of Vzz. These counts move charge from anions to cations, so they compare only between sites with like neighbours, and to about 0.03 electron. A positive imbalance makes Vzz more positive, but uneven p orbitals, which aren't counted, often outweigh it.", "The isomer shift is against a source in Pt, from the density at the nucleus by a straight line that is fitted to the measured shifts of 12 sites. It misses those by nearly a fifth of their range, so the shift isn't given as a value."]}, "run_times": {"this_property": ["r²SCAN single point with electric field gradients (16 atoms, 768 k-points, spin-polarised): 69 s on 16 vCPUs (Intel Xeon).", "r²SCAN single point with electric field gradients on a coarser k-mesh as a check (16 atoms, 392 k-points, spin-polarised): 1.7 min on 4 vCPUs (Intel Xeon).", "r²SCAN single point (16 atoms, 864 k-points, spin-polarised): 2.6 min on 16 vCPUs (Intel Xeon).", "Together these used 66 vCPU-minutes."]}}